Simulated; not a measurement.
{"material": "a (001) superlattice of anatase TiO₂ and GeO₂, with 2 and 2 planes of cations in turn, stress-free", "wanted": "its permittivity, soft modes and gap, as a capacitor's dielectric", "series": ["a (001) superlattice of anatase TiO₂ and another oxide, with 2 and 2 planes of cations in turn, stress-free: that oxide changes", "a (001) superlattice of anatase TiO₂ and GeO₂, stress-free: the number of planes of each changes", "a (hkl) superlattice of anatase TiO₂ and GeO₂, with 2 and 2 planes of cations in turn, stress-free: the layers' plane changes"], "method": "Plane-wave PAW DFT in VASP 6.6.1 (a patched build, r10), at 0 K and without spin, in a neutral periodic cell, Ti₄Ge₄O₁₆. It has a cutoff of 600 eV, mostly the GW potentials, a correction for Pulay stress, and 8 k-points, moved a quarter of a step off Γ. The learned potential PET-MAD searched for distortions from 34 shaken starts, and PBEsol relaxed its lowest minimum. Each functional relaxed the atoms and the lattice itself, and went on downhill wherever a vibration at Γ was unstable, alone or with a strain, whose stiffness was taken from the learned potential. So only distortions with this cell's period were tried. Force constants are by central differences: along all 69 directions in PBEsol, and along the soft and polar ones (13 in r²SCAN+rVV10 and 12 in the LDA) in the others, with PBEsol's between the rest. Optical permittivities and Born charges are by perturbation theory, which VASP doesn't have for meta-GGAs. So each permittivity that is labelled r²SCAN+rVV10 has that functional's structure and forces, but PBEsol's optical part and Born charges on that structure. For fields of 1 MV/cm, the atoms are relaxed at fixed strain under the field's forces on their zero-field Born charges, with the symmetry that the field leaves. Gaps are on a finer mesh through Γ. A hybrid's is for the r²SCAN+rVV10 structure, as PBEsol's gap there plus the hybrid's change from it on a coarse mesh. The dielectric-dependent hybrid is PBE0 with its share of exact exchange set to 1 over PBEsol's mean optical permittivity there. In r²SCAN+rVV10 the force on an atom of Ge has a numerical ripple as it crosses the real-space grid. That was measured by sliding the whole crystal rigidly, at one k-point, and taken off the force constants, though some of it remains in the structure and in the values in a field. ", "definitions": "Permittivities are relative and at fixed strain, for one domain with classical ions at 0 K, and have no part from moving walls, hopping defects or carriers. a, b and c are the conventional axes of the ideal anatase structure, as this cell deforms them. Where it shears them, values along a, b and c are along the three perpendicular directions that lie nearest to them. A mean is a third of the trace. A numerical range is for every force constant being 0.1 eV/Å² stiffer or softer, and a permittivity is given as over a value where a direction that carries a dipole is too flat to resolve. The permittivity between two fields is the change in electric displacement over the change in field, each applied to the relaxed cell. An axis's soft mode is the lowest transverse vibration that gives at least a tenth of the ions' permittivity along it, or else the one that gives most. Where several give about a tenth, a slight change in the forces can change which that is. A negative frequency is an imaginary one. A polar distortion is one that allows a polarisation which the ions on their ideal sites wouldn't, and may be only a dopant's off-centring. Shifts are from the nearest ideal sites, less the anions' mean shift. Their polarisation has no part from the electrons, and includes that of the atoms that move around a dopant or vacancy, which isn't ferroelectricity. Space groups hold within 0.012 Å, and coordinations are Hoppe's effective ones. A cell's framework is the bonds of the cations on Ti's sites, up to 1.3 times each one's mean length. The cell counts as its phase while it keeps most of the ideal framework's bonds, gains few others, and keeps roughly its shape, so it may be tilted, distorted, or rebuilt around a dopant.", "known_errors": ["Against measurements, where the first method is judged by marks that were set beforehand. In these checks alone, a cell with any polar distortion counts as having a 1/ε of 0, since none of the measured crystals is ferroelectric.", "1/ε of rutile, anatase, SnO₂ and GeO₂ at room temperature, in r²SCAN+rVV10, PBEsol and the LDA: 7 values are off by a mean 27%, 31% and 21%, or with signs −23%, −31% and −19% (mark 20%). That misses.", "1/ε of rutile, titanates and BaZrO₃ under 50 K, in r²SCAN+rVV10, PBEsol and the LDA: 6 values are off by a mean 32%, 49% and 31%, or with signs −27%, −49% and −2.7% (mark 20%). That misses.", "1/ε between undoped oxides or their axes, in r²SCAN+rVV10, PBEsol and the LDA: 20 changes are off by 23%, 24% and 26% of their mean size (mark 50%); the sign is right in 20, 20 and 20 of 20 (mark 80%). That passes. Scored again afterwards, with each polar cell's own permittivity: 20 changes are off by 24%, 26% and 26% of their mean size; the sign is right in 20, 19 and 20 of 20.", "SrTiO₃'s permittivity between ±1 MV/cm at room temperature, from a fit that is probably extrapolated, and which of two directions in rutile a field lowers more, in r²SCAN+rVV10, PBEsol and the LDA: 1 value is off by 39%, 54% and 17%, or with signs 39%, 54% and 17% (mark 30%); the sign is right in 1, 1 and 1 of 1 (mark 100%). That misses.", "Undoped oxides' soft modes at room temperature, in r²SCAN+rVV10, PBEsol and the LDA: 11 values are off by a mean 17%, 27% and 15%, or with signs −14%, −27% and −9% (mark 15%). That misses.", "Undoped oxides' lattice constants at room temperature, in r²SCAN+rVV10, PBEsol and the LDA: 12 values are off by a mean 0.2%, 0.3% and 1.2%, or with signs −0.2%, −0.3% and −1.2% (mark 0.5%). That passes.", "Undoped oxides' optical permittivity, which for the first method is PBEsol's on its structure, in r²SCAN+rVV10, PBEsol and the LDA: 7 values are off by a mean 15%, 16% and 15%, or with signs 15%, 16% and 15% (mark 10%). That misses.", "Undoped oxides' gaps, mostly optical ones, in HSE06, the dielectric-dependent hybrid, r²SCAN+rVV10, PBEsol and the LDA: 18 values are off by a mean 8%, 6%, 29%, 42% and 40%, or with signs −2.6%, 3.0%, −29%, −42% and −40% (mark 10%); 11 changes are off by 38%, 20%, 38%, 48% and 43% of their mean size (mark 50%); the sign is right in 10, 11, 10, 9 and 10 of 11 (mark 80%). That passes.", "No superlattice has a check against measurements.", "A ferroelectric cell's permittivity is that of one frozen domain. So a dopant or strain that makes it more polar can lower it here, and yet raise it at room temperature, by bringing the Curie point nearer. No such permittivity has a check against measurements.", "A finer k-mesh moved a soft mode's force constant by up to 0.1 eV/Å² in rutile, anatase and SrTiO₃, which is about 3% of a permittivity of 100, and 30% of one of 1,000. Equivalent axes can differ by as much. Four cases were repeated whole on finer meshes, which moved their gaps by under 1%.", "In the first 63 repeats in Quantum ESPRESSO, with other potentials, PBEsol's 1/ε differed by a median 3%. Soft crystals differed more: KTaO₃'s permittivity was about 330 here and 2,500 there, and BaO's 109 and 75.", "The learned potential slightly favours polar forms. Of the first 135 cells that were searched again from another seed, two ended lower, by 1 and 4 meV per formula unit. "], "static_permittivity_normal_to_the_layers": {"r²SCAN+rVV10": 12.8, "PBEsol": 13.2, "LDA": 12.7}, "static_permittivity_along_a_b_c": {"r²SCAN+rVV10": [20.0, 27.0, 12.8], "PBEsol": [20.7, 28.1, 13.2], "LDA": [18.4, 23.0, 12.7]}, "mean_static_permittivity": {"r²SCAN+rVV10": 19.9, "PBEsol": 20.7, "LDA": 18.0}, "optical_permittivity_along_a_b_c": {"PBEsol on the r²SCAN+rVV10 structure": [5.34, 5.4, 5.14], "PBEsol": [5.37, 5.37, 5.17], "LDA": [5.32, 5.31, 5.1]}, "normal to the layers": {"static_permittivity's_numerical_range": {"r²SCAN+rVV10": [12.8, 12.8], "PBEsol": [13.2, 13.2], "LDA": [12.6, 12.7]}, "permittivity_between_fields_of_±1_MV_per_cm": {"r²SCAN+rVV10": 12.8, "PBEsol": 13.2, "LDA": 12.7}, "polarisation_gained_in_each_field_uC_per_cm2": {"r²SCAN+rVV10": [1.05, 1.05], "PBEsol": [1.08, 1.08], "LDA": [1.04, 1.04]}, "energy_stored_in_each_field_J_per_cm3": {"r²SCAN+rVV10": [0.53, 0.53], "PBEsol": [0.54, 0.54], "LDA": [0.52, 0.52]}}, "soft_mode_along_a_b_c_per_cm": {"r²SCAN+rVV10": [288, 307, 459], "PBEsol": [282, 293, 450], "LDA": [299, 310, 466]}, "its_share_of_the_ions'_permittivity": {"r²SCAN+rVV10": [0.41, 0.53, 0.98], "PBEsol": [0.39, 0.56, 0.98], "LDA": [0.24, 0.48, 0.97]}, "the_cell's_lowest_and_highest_optical_vibration_per_cm": {"PBEsol": [69, 812]}, "gap_eV": {"r²SCAN+rVV10": 2.52, "PBEsol": 2.2, "LDA": 2.33, "HSE06": 3.79, "dielectric-dependent hybrid": 3.93}, "dielectric-dependent_hybrid's_share_of_exact_exchange": 0.189, "space_group": {"r²SCAN+rVV10": "P2_1/m", "PBEsol": "P2_1/m", "LDA": "P2_1/m"}, "a_b_c_A": {"r²SCAN+rVV10": [3.694, 3.735, 9.471], "PBEsol": [3.692, 3.739, 9.543], "LDA": [3.661, 3.696, 9.483]}, "angles_deg": {"r²SCAN+rVV10": [90.0, 89.8, 90.0], "PBEsol": [90.0, 90.9, 90.0], "LDA": [90.0, 91.6, 90.0]}, "volume_per_formula_unit_A3": {"r²SCAN+rVV10": 32.66, "PBEsol": 32.93, "LDA": 32.07}, "mean_polar_shift_of_Ti_along_a_b_c_A": {"r²SCAN+rVV10": [0.0, 0.0, 0.0], "PBEsol": [0.0, 0.0, 0.0], "LDA": [0.0, 0.0, 0.0]}, "what_explains_them_in_r²SCAN+rVV10": {"by_element": {"Ge": {"mean_bond_A": 1.891, "shortest_bond_A": 1.871, "coordination": 6.0, "largest_shift_A": 0.07, "mean_PBEsol_born_charge_along_a_b_c_e": [4.21, 4.26, 4.65]}, "Ti": {"mean_bond_A": 1.94, "shortest_bond_A": 1.914, "coordination": 5.9, "largest_shift_A": 0.04, "mean_PBEsol_born_charge_along_a_b_c_e": [6.0, 6.37, 4.7]}, "O": {"largest_shift_A": 0.15, "mean_PBEsol_born_charge_along_a_b_c_e": [-2.55, -2.66, -2.34]}}, "framework's_bonds": {"ideal": 48, "lost": 0, "new": 0}, "valence_edge": {"over_the_mean_potential_at_the_oxygen_cores_eV": 122.61, "elements'_shares": {"O": 0.97}}, "conduction_edge": {"over_the_mean_potential_at_the_oxygen_cores_eV": 125.13, "elements'_shares": {"Ti": 0.98}}}, "changes": {"from": "anatase TiO₂, stress-free", "1000 over the mean static permittivity": {"r²SCAN+rVV10": 29.2, "PBEsol": 29.1, "LDA": 33.0, "methods_agree_on_the_sign": "yes"}, "the gap, in eV": {"r²SCAN+rVV10": -0.03, "PBEsol": 0.06, "LDA": 0.22, "HSE06": 0.1, "dielectric-dependent hybrid": 0.43, "methods_agree_on_the_sign": "no"}}, "r²SCAN+rVV10_structure": {"cell_A": [[3.694, 3.735, 0.007], [3.694, -3.735, 0.007], [-0.02, 0.0, -9.471]], "fractional_positions": {"Ge": "0.0005 0.5005 0.4928; 0.5005 0.0005 0.4928; 0.2495 0.2495 0.2572; 0.7495 0.7495 0.2572", "Ti": "0.9982 0.9982 0.0038; 0.2518 0.7518 0.7462; 0.7518 0.2518 0.7462; 0.4982 0.4982 0.0038", "O": "0.9996 0.4996 0.2952; 0.0017 0.5017 0.6926; 0.0040 0.0040 0.7933; 0.4996 0.9996 0.2952; 0.2483 0.2483 0.0574; 0.2504 0.2504 0.4548; 0.5017 0.0017 0.6926; 0.9992 0.9992 0.2148; 0.2508 0.7508 0.5352; 0.2460 0.7460 0.9567; 0.5040 0.5040 0.7933; 0.7508 0.2508 0.5352; 0.7483 0.7483 0.0574; 0.7504 0.7504 0.4548; 0.7460 0.2460 0.9567; 0.4992 0.4992 0.2148"}}, "run_times": ["a search with the learned potential PET-MAD, 3 runs (24 atoms): 45 to 123 s each on 16 vCPUs (AMD EPYC).", "PBEsol relaxation in VASP, 6 runs (24 atoms): 164 to 216 s each on 16 vCPUs (AMD EPYC, Intel Xeon).", "PBEsol forces on displaced atoms in VASP, 4 runs (24 atoms): 558 to 830 s each on 16 vCPUs (AMD EPYC).", "r²SCAN+rVV10 relaxation in VASP, 7 runs (24 atoms): 640 to 1,412 s each on 16 vCPUs (AMD EPYC, Intel Xeon).", "PBEsol permittivity and Born charges by perturbation theory in VASP, 4 runs (24 atoms): 553 to 937 s each on 16 vCPUs (AMD EPYC, Intel Xeon).", "r²SCAN+rVV10 forces on displaced atoms in VASP, 6 runs (24 atoms): 676 to 1,075 s each on 16 vCPUs (AMD EPYC).", "r²SCAN+rVV10 forces on a crystal that slides across the grid in VASP, 4 runs (24 atoms): 154 to 406 s each on 16 vCPUs (AMD EPYC, Intel Xeon).", "r²SCAN+rVV10 relaxation under constant forces in VASP (24 atoms): 637 s on 16 vCPUs (AMD EPYC).", "r²SCAN+rVV10 levels on a fine mesh in VASP (24 atoms): 467 s on 16 vCPUs (AMD EPYC).", "PBEsol relaxation under constant forces in VASP (24 atoms): 126 s on 16 vCPUs (AMD EPYC).", "PBEsol levels on a fine mesh in VASP, 4 runs (24 atoms): 126 to 354 s each on 16 vCPUs (AMD EPYC, Intel Xeon).", "LDA relaxation in VASP, 3 runs (24 atoms): 190 to 311 s each on 16 vCPUs (AMD EPYC, Intel Xeon).", "LDA forces on displaced atoms in VASP, 3 runs (24 atoms): 302 to 407 s each on 16 vCPUs (AMD EPYC).", "LDA permittivity and Born charges by perturbation theory in VASP (24 atoms): 524 s on 16 vCPUs (Intel Xeon).", "LDA relaxation under constant forces in VASP (24 atoms): 107 s on 16 vCPUs (AMD EPYC).", "LDA levels on a fine mesh in VASP (24 atoms): 222 s on 16 vCPUs (AMD EPYC).", "HSE06 single point in VASP, 3 runs (24 atoms): 485 to 665 s each on 32 vCPUs (AMD EPYC, Intel Xeon).", "dielectric-dependent hybrid single point in VASP (24 atoms): 746 s on 32 vCPUs (AMD EPYC)."]}